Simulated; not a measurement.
{"step": "CH2NH2* → CH2NH* + H*", "face": "ZrSi₂(021)", "about": "Part of a network of reactions for the thermal atomic layer deposition of ZrSi2 on itself. The slab was cut from the crystal at rev-vdW-DF2's lattice (a = 3.698, b = 14.789, c = 3.674 Å), and is 8.9 Å thick, with its lowest 56% of atoms held and Si outermost. In rev-vdW-DF2 it had the lowest surface energy, by only 2.8%, of 36 endings of 9 low-index faces that aren't polar, each in its smallest cell, at chemical potentials midway between those of the film's equilibria with its two neighbouring solids. In rev-vdW-DF2's tests of this slab with Cl, CO and an adatom, a finer k-mesh than the energies' moved an energy of adsorption by up to 0.02 eV (1.3%), a wider cell (where the site was the same) by 0.03 eV (2.3%), and more held layers by 0.10 eV (7.1%), where the percentages are of those energies' mean size. By rev-vdW-DF2's static energies this ending would take up more Si even at the film's Si-poor limit, so a lone fragment here binds to a face that would probably be partly covered.", "method": "Plane-wave PAW DFT in our DFT code. rev-vdW-DF2 made the structures and vibrations, from starts that learned potentials proposed, and r²SCAN+rVV10, optB88-vdW and RPBE are single points on those structures. optB88-vdW is close kin to rev-vdW-DF2, so their agreement shows little, and RPBE has no dispersion, so it binds large fragments too weakly. A star marks what is adsorbed. Each fragment is alone in its cell on a clean face, where a film that grows is crowded and rough. Energies are electronic, with no zero-point energy unless they say so. The slab is Zr18Si36, with its lowest 30 atoms held, in a cell of 0.92 nm² by 25 Å, with a dipole correction. Its k-mesh is 2×2 shifted for structures and 3×3 for energies, which are extrapolated from a Gaussian smearing of 0.2 eV. Each energy had a search for lower electronic states. rev-vdW-DF2's also tested for a magnet, and the other methods have spin only where it found one. Wavenumbers are with the slab held still, so by the reduced mass the stretch of a bond to one of its atoms is too low, by up to about half where that atom is much the lighter. Reactants and products are each at their lowest found, and apart, from runs that aren't among those timed here. Atoms count as bonded within 1.22 times the sum of their covalent radii plus 0.1 Å, and hollows of different stacking aren't told apart.", "search": "The learned potential PET-MAD began 18 scans and 40 guesses with the bonds half made, and refined the lowest, which it also tried at 24 other places. Another learned potential climbed from 32 copies of the lowest tops. DFT tried 2 of the lowest paths, and a lower one may exist. Moves between sites and conformers are taken to be faster than the step. One calculator jumped between all these structures, which is the likely cause of any warning on its trajectory's energy.", "known_errors": ["Against 15 barriers of small molecules on Ru, Rh, Ir and NiAl, derived from measurements (three are those of functionals that match molecular beams, one of them RPBE), the mean absolute error was 0.41 eV (46% of the mean size) in rev-vdW-DF2, 0.50 (55%) in r²SCAN+rVV10, 0.35 (39%) in optB88-vdW and 0.16 (18%) in RPBE. On average rev-vdW-DF2 put the 7 from the gas 0.56 eV (77%) too low, the 5 splittings on the surface 0.29 eV (31%) too low and the 3 recombinations 0.28 eV (22%) too high. In rev-vdW-DF2, 29 differences between them of over 0.2 eV (0.87 on average) were 58% off, and 86% had the right sign. So rev-vdW-DF2 missed our pass mark (0.2 eV and 25%, with differences under 50% off and 85% right in sign). RPBE met it. Trends between faces are barely tested. No measured case had a halogen, a precursor or a large ligand, or was on Mo or a silicide.", "A random 162 steps were searched again on PET-MAD alone, about three times as hard and from another seed. In rev-vdW-DF2 its top was over 0.1 eV lower (about 14% of a typical barrier) in 24, and that much higher in 11. Only 10 of the lower ones were converged saddles that lead to the products, and those were at most 0.5 eV lower.", "As a test of the program alone, VASP made r²SCAN+rVV10 single points on the same structures for 1099 steps of smaller fragments without spin. Its barriers differed from our DFT code's by a mean 0.004 eV (0.6% of their mean size), and by at most 0.03."], "outcome": "The top is a saddle that was converged on DFT's forces, with a negative curvature along its mode. DFT relaxations from its two sides gave the structures before and after it. Those could stop at 0.05 eV/Å, so either may be a shelf and no true minimum.", "top_above_the_reactants_eV": {"rev-vdW-DF2": 1.3, "r²SCAN+rVV10": 1.42, "optB88-vdW": 1.32, "RPBE": 1.37, "range": "0.12 eV, 9% of their mean size (0.12 eV without RPBE)"}, "reaction_energy_eV": {"rev-vdW-DF2": 0.05, "r²SCAN+rVV10": 0.02, "optB88-vdW": 0.05, "RPBE": 0.17, "range": "0.15 eV, of values near zero (0.03 eV without RPBE)", "signs": "too near zero to tell"}, "rates": {"about": "By transition-state theory, at kT/h over the highest in free energy of the top and the two sides, with no tunnelling, diffusion or count of equivalent paths. Where two fragments meet, a constant is per site, and is to be multiplied by both coverages. The adsorbate's atoms vibrate harmonically on a rigid slab, with imaginary modes and those under 50 cm⁻¹ raised to that, which understates the entropy of what is loosely bound.", "°C": [200, 300, 400], "forward": {"rev-vdW-DF2_zero_point_change_to_the_top_eV": -0.24, "rev-vdW-DF2_prefactor_over_the_top_at_300_°C_per_s": "7.3e+12", "log10_rate_constant_per_s": {"rev-vdW-DF2": [1.5, 3.5, 5.0], "r²SCAN+rVV10": [0.2, 2.5, 4.1], "optB88-vdW": [1.2, 3.3, 4.8], "RPBE": [0.7, 2.9, 4.4], "range": [1.3, 1.0, 0.9], "range_without_RPBE": [1.3, 1.0, 0.9]}}, "backward": {"rev-vdW-DF2_zero_point_change_to_the_top_eV": -0.09, "rev-vdW-DF2_prefactor_over_the_top_at_300_°C_per_s": "2.2e+13", "log10_rate_constant_per_s": {"rev-vdW-DF2": [0.9, 3.2, 4.7], "r²SCAN+rVV10": [-0.8, 1.8, 3.5], "optB88-vdW": [0.7, 3.0, 4.6], "RPBE": [1.4, 3.6, 5.1], "range": [2.2, 1.8, 1.6], "range_without_RPBE": [1.7, 1.4, 1.2]}}}, "in_rev-vdW-DF2": {"apart": {"CH2NH2*": "C to 1 Si; N to 1 Zr", "CH2NH*": "C to 1 Si; N to 1 Si and 1 Zr", "H*": "H to 1 Si and 1 Zr"}, "along_the_path": {"before": {"eV_against_the_top_on_the_structures_mesh": -1.27, "parting_N4–H6_Å": 1.03, "bonded": "C to 1 Si; N to 1 Zr"}, "top": {"eV_against_the_top_on_the_structures_mesh": 0.0, "parting_N4–H6_Å": 1.56, "bonded": "C to 1 Si; N to 1 Zr; H to 1 Si and 1 Zr"}, "after": {"eV_against_the_top_on_the_structures_mesh": -0.46, "parting_N4–H6_Å": 2.6, "bonded": "C to 1 Si; N to 1 Zr; H to 1 Si and 1 Zr"}}, "at_the_top": {"bonds_to_the_slab_Å": {"C1–Si(s)": [1.94], "N4–Zr(s)": [2.16], "H6–Si(s)": [1.84], "H6–Zr(s)": [2.16]}, "own_bonds_Å": {"C1–H2": 1.11, "C1–H3": 1.11, "C1–N4": 1.45, "N4–H5": 1.02}, "bader_charge_e": -1.1, "bader_charges_e": {"C1": -0.29, "H2": 0.03, "H3": 0.02, "N4": -1.09, "H5": 0.35, "H6": -0.11}, "work_function_eV": {"clean": 4.95, "with_it": 4.39}, "d_band_centre_of_the_bonded_atoms_when_clean_eV": 1.3, "largest_move_of_a_slab_atom_Å": 0.22, "wavenumbers_cm-1": "1171i 127 158 246 451 510 551 664 831 1023 1084 1118 1161 1279 1384 2857 2910 3365", "structure_Å": "C1 0.00 0.00 1.23; H2 -0.19 -0.88 1.87; H3 0.85 0.56 1.67; N4 -1.20 0.80 1.06; H5 -1.67 1.03 1.95; H6 -1.20 2.29 0.57; Si(s) 0.52 -0.60 -0.54; Zr(s) -1.87 0.95 -0.99; Si(s) -2.38 3.58 0.02"}}, "run_times": ["a search for a fragment's poses with the learned potential PET-MAD (60 atoms): 131 s on 16 vCPUs (Intel Xeon).", "a search for a step's saddles with the learned potential PET-MAD (60 atoms): 395 s on 16 vCPUs (AMD EPYC).", "rev-vdW-DF2 search for a saddle and its ends in our DFT code, with the learned potential PET-MAD choosing the steps (60 atoms): 274 s on 16 vCPUs (AMD EPYC).", "rev-vdW-DF2 relaxation of a slab in our DFT code (54 atoms): 18 s on 16 vCPUs (AMD EPYC).", "rev-vdW-DF2 single point on a slab in our DFT code, with a search for lower electronic states, 3 runs (54 to 60 atoms): 11 to 389 s each on 16 vCPUs (AMD EPYC, Intel Xeon).", "r²SCAN+rVV10 single point on a slab in our DFT code, with a search for lower electronic states, 2 runs (54 to 60 atoms): 105 to 138 s each on 16 vCPUs (Intel Xeon).", "optB88-vdW single point on a slab in our DFT code, with a search for lower electronic states, 2 runs (54 to 60 atoms): 31 to 50 s each on 16 vCPUs (AMD EPYC, Intel Xeon).", "RPBE single point on a slab in our DFT code, with a search for lower electronic states, 2 runs (54 to 60 atoms): 16 to 85 s each on 16 vCPUs (AMD EPYC, Intel Xeon).", "searches for saddles and their ends with a learned potential, and not DFT (60 atoms): 12 s on one shared H100.", "rev-vdW-DF2 force constants of an adsorbate by finite differences in our DFT code (60 atoms): 779 s on 16 vCPUs (Intel Xeon)."]}